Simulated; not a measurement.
{"formula": "Y4AuAsTe2", "space_group": "P2/m", "property": "relaxed structure and formation energy", "method": {"name": "r²SCAN+rVV10", "program": "our DFT code"}, "notes": ["A learned potential took the relaxation's first steps, and DFT finished it. No distortion of lower symmetry was looked for, except any that an order of spins or orbitals brings, so the crystal may be unstable against one.", "The values with spin–orbit coupling rest on a further run, with no atom moved. All the others leave it out. In our tests on six compounds, our DFT code and VASP differed by 0.01 eV per atom on average in the coupling's effect on the formation energy.", "The hull is built from a list of measured and predicted phases of these elements, in the same method. Most of those were relaxed by a learned potential and then loosely by DFT, which in a few left the potential's cell as it was.", "In our tests the cohesive energies of 22 transition metals missed by 0.4 eV per atom on average, and a compound carries its elements' errors in proportion.", "The states at the Fermi level are averaged over about 0.1 eV.", "A label such as Y1 counts that element's sites, in the structure's order.", "The formation energy is relative to hcp Y (ferromagnetic in r²SCAN+rVV10, unlike the real metal; the moments lower that metal by about 40 meV per Y atom), fcc Au, grey As and trigonal Te.", "Our list of phases has no other structure of this formula, so none was compared."], "structure": {"cell": {"a": 7.429, "b": 4.158, "c": 7.415, "beta": 108.69}, "sites": [["Y", "2m", 0.223, 0, 0.7367], ["Y", "2n", 0.2225, 0.5, 0.2412], ["Au", "1a", 0, 0, 0], ["As", "1f", 0, 0.5, 0.5], ["Te", "1e", 0.5, 0.5, 0], ["Te", "1g", 0.5, 0, 0.5]], "relaxed_in": "r²SCAN+rVV10", "before_relaxation": {"source": "a calculated one from the Alexandria database", "space_group": "P2/m", "cell": {"a": 7.452, "b": 4.188, "c": 7.474, "beta": 108.56}, "sites": [["Y", "2m", 0.2231, 0, 0.7358], ["Y", "2n", 0.225, 0.5, 0.245], ["Au", "1a", 0, 0, 0], ["As", "1f", 0, 0.5, 0.5], ["Te", "1e", 0.5, 0.5, 0], ["Te", "1g", 0.5, 0, 0.5]]}}, "values": {"formation_energy_eV_per_atom": -1.469, "energy_above_hull_meV_per_atom": 63, "cohesive_energy_eV_per_atom": 5.13, "band_gap_eV": 0.0, "states_at_fermi_level_per_eV_per_atom": 0.62, "unenhanced_sommerfeld_coefficient_mJ_per_K2_per_mol_of_atoms": 1.45, "density_g_per_cm3": 6.76, "volume_Å3_per_atom": 27.12, "magnetic_order": "none", "formation_energy_with_spin_orbit_eV_per_atom": -1.483, "band_gap_with_spin_orbit_eV": 0.0, "states_at_fermi_level_with_spin_orbit_per_eV_per_atom": 0.57, "dimensions_of_bonding": 3, "is_polar": false, "nearest_neighbours_Å": {"Y–As": 2.88, "Y–Au": 2.89, "Y–Te": 3.1}, "neighbours": {"Y1": "2 As at 2.88 Å, 1 Au at 2.94 Å and 3 Te (1 at 3.10 and 2 at 3.13 Å)", "Y2": "2 Au at 2.89 Å, 1 As at 2.91 Å and 3 Te (2 at 3.12 and 1 at 3.13 Å)", "Au": "6 Y (4 at 2.89 and 2 at 2.94 Å) [octahedron, angles 85 to 95°]", "As": "6 Y (4 at 2.88 and 2 at 2.91 Å)", "Te1": "6 Y at 3.13 Å", "Te2": "6 Y (2 at 3.10 and 4 at 3.12 Å)"}, "shortest_distances_of_other_pairs_Å": {"Y–Y": 3.96}, "lowest_mixture_of_other_formulas": [{"formula": "Y2AsTe", "space_group": "P6_3/mmc", "share_of_atoms": 0.5, "formation_energy_eV_per_atom": -1.787, "structure_is_by_analogy": true}, {"formula": "Y6AuTe5", "space_group": "C2/m", "share_of_atoms": 0.3, "formation_energy_eV_per_atom": -1.502, "structure_is_from": "Alexandria"}, {"formula": "YAu", "space_group": "Cmcm", "share_of_atoms": 0.2, "formation_energy_eV_per_atom": -0.939, "structure_is_from": "the Materials Project"}], "energy_above_that_mixture_meV_per_atom": 63}, "notes_on_the_results": {"notes": ["Through its 2 As and 3 Te, Y1 shares edges with 8 Y, and corners with 9 Y (Y–As/Te–Y 86 to 180°). Through its 1 As and 3 Te, Y2 shares edges with 5 Y, and corners with 10 Y (Y–As/Te–Y 84 to 180°). That count leaves out Au.", "No lower state came from starting with parallel or opposed spins. The relaxation ended with a net 0.16 μB in its cell of 8 atoms, which counts as only a trace, so the final run had no spin."], "on_the_method": {"known_error": "On compounds with a large volume per atom in our tests, it missed measured formation enthalpies by 0.06 eV per atom and volumes by 1.7% on average. Its competing phases and elements may have used any of our builds. Put on one zero, their energies agreed within 0.13 meV per atom in nine of ten, but about one magnetic run in fifty ended in another state."}}, "run_times": {"relaxation_and_ground_state": ["The learned potential PET-MAD, first guess at the structure, which DFT may not use (8 atoms): 10 s on 4 vCPUs (AMD EPYC).", "Our DFT code, r²SCAN+rVV10 single point, 3 runs (8 atoms): from 11 s (168 k-points, light settings) to 18 s (144 k-points, light settings) on 4 vCPUs (AMD EPYC), summing to 42 s.", "Our DFT code, r²SCAN+rVV10 single point, 9 runs: from 7 s (8 atoms, 144 k-points, spin-polarised, light settings) to 27 s (16 atoms, 84 k-points, spin-polarised, light settings) on 16 vCPUs (AMD EPYC), summing to 2.0 min.", "Our DFT code, r²SCAN+rVV10 relaxation, 2 runs (8 atoms, 168 k-points, spin-polarised): 20 s (5 steps) and 28 s (6 steps) on 16 vCPUs (AMD EPYC).", "Our DFT code, r²SCAN+rVV10 single point with band energies (8 atoms, 240 k-points, bands at 299 k-points): 15 s on 16 vCPUs (AMD EPYC).", "Our DFT code, r²SCAN+rVV10 single point with density of states (8 atoms, 105 k-points, 840-point k-mesh for the density of states): 9 s on 16 vCPUs (AMD EPYC).", "Our DFT code, r²SCAN+rVV10+SOC single point with density of states (8 atoms, 105 k-points, 840-point k-mesh for the density of states): 36 s on 16 vCPUs (AMD EPYC).", "Together these used 65 vCPU-minutes."]}}